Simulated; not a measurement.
{"formula": "BaCaLa2Pt", "space_group": "P4/mmm", "property": "relaxed structure and formation energy", "method": {"name": "r²SCAN", "program": "our DFT code", "known_error": "On alloys and other crystals with few anions or none in our tests, it missed measured formation enthalpies by 0.05 eV per atom and volumes by 1.5% on average. Its competing phases and elements may have used any of our builds. Put on one zero, their energies agreed within 0.13 meV per atom in nine of ten, but about one magnetic run in fifty ended in another state."}, "notes": ["A learned potential took the relaxation's first steps, and DFT finished it. No distortion of lower symmetry was looked for, except any that an order of spins or orbitals brings, so the crystal may be unstable against one.", "The values with spin–orbit coupling rest on a further run, with no atom moved. All the others leave it out. In our tests on six compounds, our DFT code and VASP differed by 0.01 eV per atom on average in the coupling's effect on the formation energy.", "The hull is built from a list of measured and predicted phases of these elements, in the same method. Most of those were relaxed by a learned potential and then loosely by DFT, which in a few left the potential's cell as it was.", "In our tests the cohesive energies of 22 transition metals missed by 0.4 eV per atom on average, and a compound carries its elements' errors in proportion.", "The states at the Fermi level are averaged over about 0.1 eV.", "Our list of phases has no other structure of this formula, so none was compared."], "values": {"formation_energy_eV_per_atom": -0.474, "energy_above_hull_meV_per_atom": 83, "cohesive_energy_eV_per_atom": 4.01, "band_gap_eV": 0.0, "states_at_fermi_level_per_eV_per_atom": 0.93, "unenhanced_sommerfeld_coefficient_mJ_per_K2_per_mol_of_atoms": 2.19, "density_g_per_cm3": 5.4, "volume_Å3_per_atom": 39.96, "magnetic_order": "none", "formation_energy_with_spin_orbit_eV_per_atom": -0.461, "band_gap_with_spin_orbit_eV": 0.0, "states_at_fermi_level_with_spin_orbit_per_eV_per_atom": 0.9, "dimensions_of_bonding": 3, "is_polar": false, "nearest_neighbours_Å": {"La–Pt": 2.89, "Ca–Pt": 2.99, "Ba–Ca": 4.08}, "neighbours": {"Ba": "4 Ca at 4.08 Å and 8 La at 4.16 Å [cuboctahedron]", "Ca": "2 Pt at 2.99 Å (180° apart) and 4 Ba at 4.08 Å", "La": "2 Pt at 2.89 Å (180° apart), 4 La at 4.08 Å, 4 Ba at 4.16 Å and 4 Ca at 4.16 Å", "Pt": "4 La at 2.89 Å and 2 Ca at 2.99 Å"}, "lowest_mixture_of_other_formulas": [{"formula": "La7Pt3", "space_group": "P6_3mc", "share_of_atoms": 0.545, "formation_energy_eV_per_atom": -0.844, "structure_is_from": "the Materials Project"}, {"formula": "Ba", "share_of_atoms": 0.2}, {"formula": "Ca4LaPt2", "space_group": "C2/c", "share_of_atoms": 0.127, "formation_energy_eV_per_atom": -0.759, "structure_is_from": "our own calculations"}, {"formula": "Ca", "share_of_atoms": 0.127}], "energy_above_that_mixture_meV_per_atom": 83}, "structure": {"cell": {"a": 5.776, "c": 5.988}, "sites": [["Ba", "1a", 0, 0, 0], ["Ca", "1c", 0.5, 0.5, 0], ["La", "2e", 0, 0.5, 0.5], ["Pt", "1d", 0.5, 0.5, 0.5]], "relaxed_in": "r²SCAN", "before_relaxation": {"source": "a calculated one from the Alexandria database", "space_group": "P4/mmm", "cell": {"a": 5.786, "c": 5.971}, "sites": [["Ba", "1a", 0, 0, 0], ["Ca", "1c", 0.5, 0.5, 0], ["La", "2e", 0, 0.5, 0.5], ["Pt", "1d", 0.5, 0.5, 0.5]]}}, "notes_on_the_results": {"notes": ["The formation energy is relative to bcc Ba, fcc Ca, double hcp La and fcc Pt.", "No lower state came from starting with parallel or opposed spins."]}, "run_times": {"relaxation_and_ground_state": ["The learned potential PET-MAD, first guess at the structure, which DFT may not use (5 atoms): 11 s on 4 vCPUs (Intel Xeon).", "Our DFT code, r²SCAN single point, 10 runs: from 6 s (5 atoms, 150 k-points, light settings) to 32 s (10 atoms, 75 k-points, spin-polarised, light settings) on 4 vCPUs (AMD EPYC), summing to 2.4 min.", "Our DFT code, r²SCAN relaxation, 2 runs (5 atoms): 17 s (200 k-points, 5 steps) and 23 s (432 k-points, 4 steps) on 4 vCPUs (AMD EPYC).", "Our DFT code, r²SCAN single point with band energies (5 atoms, 250 k-points, bands at 125 k-points): 11 s on 4 vCPUs (AMD EPYC).", "Our DFT code, r²SCAN single point with density of states (5 atoms, 5×5×5 k-mesh, 10×10×10 k-mesh for the density of states): 7 s on 4 vCPUs (AMD EPYC).", "Our DFT code, r²SCAN+SOC single point with density of states (5 atoms, 5×5×5 k-mesh, 10×10×10 k-mesh for the density of states): 17 s on 16 vCPUs (AMD EPYC).", "Together these used 19 vCPU-minutes."]}}